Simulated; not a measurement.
{"formula": "Ti13In3", "space_group": "Amm2", "property": "electric field gradients and quadrupole couplings", "method": {"name": "r²SCAN", "program": "dft", "known_error": "In our tests on 74 crystals, none a known magnet or with a U, 83 quadrupole couplings lay typically 10% from the measured ones, but small ones can be far off, and in four salts with nearly degenerate d orbitals Fe's Mössbauer splittings were mostly 1.6 to 3 times too large."}, "notes": ["The gradients are for atoms at rest. Vzz is the tensor's principal value of largest size. A coupling is the size of eQVzz/h, for the isotope's tabulated quadrupole moment Q (Stone, IAEA, INDC(NDS)-0833, 2021). A site's number counts its element's sites in the structure's order.", "Spin–orbit coupling is left out, which can move the gradients at and beside In. In our tests it moved some heavy elements' by next to nothing, and Bi's in Bi₂Se₃ by over half.", "The remaining notes are on the crystal's structure and ground state.", "r²SCAN can give a metal moments that are too large, or that the real one lacks, and can choose the wrong order."], "caution": "The crystal's structure or ground state is in some doubt; see the notes after the results.", "structure": {"cell": {"a": 7.056, "b": 9.098, "c": 9.096}, "sites": [["Ti", "2a", 0, 0, 0], ["Ti", "2a", 0, 0, 0.4772], ["Ti", "2b", 0.5, 0, 0.4801], ["Ti", "4c", 0.2465, 0, 0.2473], ["Ti", "4d", 0, 0.2359, 0.2401], ["Ti", "4e", 0.5, 0.2422, 0.2365], ["Ti", "8f", 0.2469, 0.2425, 0.4855], ["In", "2b", 0.5, 0, 0.9972], ["In", "4c", 0.244, 0, 0.7364]], "relaxed_in": "r²SCAN", "starting_structure": "a calculated one from the Alexandria database"}, "values": {"sites": {"Ti1": {"Vzz_1e21_V_per_m2": 3.82, "asymmetry": 0.28, "isotope": "49Ti", "quadrupole_coupling_size_MHz": 22.8, "highest_NQR_line_MHz": 4.85}, "Ti2": {"Vzz_1e21_V_per_m2": 1.49, "asymmetry": 0.64, "isotope": "49Ti", "quadrupole_coupling_size_MHz": 8.9, "highest_NQR_line_MHz": 1.82}, "Ti3": {"Vzz_1e21_V_per_m2": 1.12, "asymmetry": 0.57, "isotope": "49Ti", "quadrupole_coupling_size_MHz": 6.69, "highest_NQR_line_MHz": 1.39}, "Ti4": {"Vzz_1e21_V_per_m2": 1.44, "asymmetry": 0.22, "isotope": "49Ti", "quadrupole_coupling_size_MHz": 8.58, "highest_NQR_line_MHz": 1.83}, "Ti5": {"Vzz_1e21_V_per_m2": -1.44, "asymmetry": 0.49, "isotope": "49Ti", "quadrupole_coupling_size_MHz": 8.6, "highest_NQR_line_MHz": 1.8}, "Ti6": {"Vzz_1e21_V_per_m2": 4.3, "asymmetry": 0.36, "isotope": "49Ti", "quadrupole_coupling_size_MHz": 25.7, "highest_NQR_line_MHz": 5.44}, "Ti7": {"Vzz_1e21_V_per_m2": 4.95, "asymmetry": 0.36, "isotope": "49Ti", "quadrupole_coupling_size_MHz": 29.5, "highest_NQR_line_MHz": 6.25}, "In1": {"Vzz_1e21_V_per_m2": -9.31, "asymmetry": 0.15, "Vzz_axis": "along b", "isotope": "115In", "quadrupole_coupling_size_MHz": 174, "highest_NQR_line_MHz": 28.9}, "In2": {"Vzz_1e21_V_per_m2": 12.2, "asymmetry": 0.25, "isotope": "115In", "quadrupole_coupling_size_MHz": 227, "highest_NQR_line_MHz": 37.7}}}, "ground_state": {"method": "r²SCAN", "program": "dft", "energy_above_hull_meV_per_atom": 53, "magnetic_order": "ferrimagnetic", "kind_of_order_is_decided_in_this_method": false}, "notes_on_the_results": {"notes": ["By Löwdin's projections, In1's p orbital along the axis of Vzz holds 1.05 electrons, and the two across it 0.87 each on average; In2's p orbital along the axis of Vzz holds 0.77 electrons, and the two across it 1.02 each on average. These counts move charge from anions to cations, so they compare only between sites with like neighbours, and to about 0.03 electron. In our tests such counts followed large changes of a gradient, but not always those of about 10%.", "At Ti1, Ti2, Ti3, Ti4, Ti5, Ti6 and Ti7, a coarser mesh of k-points may change the gradient by up to a quarter, or by 0.04 × 10²¹ V/m² where it is small.", "The gradients are those of the magnetic state, whose order, uneven filling of the orbitals or slight distortion can give a site a gradient or an asymmetry that the structure's symmetry forbids. Where it makes a site's atoms differ, the largest is given. Vzz runs from +11.6 to +12.2 at In2, from +1.21 to +1.44 at Ti4 and from +4.35 to +4.95 at Ti7. An NQR line leaves out the hyperfine field of that order, which would split it.", "The remaining notes are on the crystal's structure and ground state.", "The magnetic order is undecided, since the lowest states are too close to rank with confidence.", "In its magnetic order, a distortion strains the crystal by up to 0.3% and shifts atoms by up to 0.09 Å, which is averaged out in the structure that is given."]}, "run_times": {"this_property": ["r²SCAN single point with electric field gradients, 2 runs (16 atoms, spin-polarised): 1.7 min (320 k-points) and 12 min (640 k-points) on 16 vCPUs.", "r²SCAN single point (16 atoms, 360 k-points, spin-polarised): 4.7 min on 16 vCPUs (Intel Xeon).", "Together these used 4.8 vCPU-hours."]}}